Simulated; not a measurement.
{"formula": "YNbRh2Bi2", "space_group": "Pmn2_1", "property": "effective masses", "method": {"name": "r²SCAN without spin–orbit coupling or phonons, as the bare bands' conductivity masses, averaged over each edge's carriers at 300 K", "program": "The DFT code and BoltzTraP2 26.3.1", "known_error": "We have no test on the edges of a gap that may lie between d levels, whose masses depend strongly on the functional."}, "notes": ["A carrier's mass is the harmonic mean over directions.", "The distance to the next band is the least at one k-point, among the states within 0.1 eV of the edge.", "Spin–orbit coupling on its heavy atoms can change the masses markedly.", "Coordinates of k are in the reciprocal axes of the conventional cell."], "caution": "The crystal's structure or ground state is in some doubt; see the notes after the results.", "values": {"electron_mass_mₑ": 0.95, "electron_masses_by_direction_mₑ": {"along c": 0.55, "along a": 1.2, "along b": 2.0}, "electron_density_of_states_mass_mₑ": 1.6, "effective_density_of_conduction_states_at_300_K_per_cm3": 5.1e+19, "conduction_bottom_at": "near k = (0.43, 0, 0)", "distance_to_the_next_conduction_band_eV": 0.0, "hole_mass_mₑ": 0.65, "hole_masses_by_direction_mₑ": {"along a": 0.33, "along c": 0.65, "along b": 16}, "hole_density_of_states_mass_mₑ": 1.1, "effective_density_of_valence_states_at_300_K_per_cm3": 2.8e+19, "valence_top_at": "Γ", "distance_to_the_next_valence_band_eV": 0.12}, "structure": {"cell": {"a": 4.57, "b": 9.1, "c": 6.447}, "sites": [["Y", "2a", 0, 0.1251, 0], ["Nb", "2a", 0, 0.6208, 0.0246], ["Rh", "2a", 0, 0.3917, 0.2824], ["Rh", "2a", 0, 0.8485, 0.237], ["Bi", "2a", 0, 0.1264, 0.4957], ["Bi", "2a", 0, 0.6258, 0.535]], "relaxed_in": "r²SCAN", "starting_structure": "a calculated one from the Open Quantum Materials Database"}, "ground_state": {"method": "r²SCAN", "program": "dft", "energy_above_hull_meV_per_atom": 0, "magnetic_order": "none"}, "notes_on_the_results": {"notes": ["The remaining notes are on the crystal's structure and ground state.", "Spin–orbit coupling narrows the gap in r²SCAN little, if at all. In our tests on such compounds of Pb, Bi or Po, that gap was typically 20 to 30% narrower than HSE06's, which may itself be too wide."]}, "run_times": {"this_property": ["r²SCAN single point with band energies, 2 runs (12 atoms, 96 k-points): 23 s (bands at 1 k-point) and 45 s (bands at 48 k-points) on 4 vCPUs (AMD EPYC).", "r²SCAN single point with band energies, 5 runs (12 atoms, 96 k-points): from 30 s (bands at 320 k-points) to 73 s (bands at 245 k-points) on 16 vCPUs (AMD EPYC), summing to 3.4 min.", "BoltzTraP2, band interpolation and Boltzmann transport (12 atoms, 8 bands, 734 irreducible k-points): 24 s on 4 vCPUs (AMD EPYC).", "Together these used 60 vCPU-minutes."]}}